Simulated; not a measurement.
{"formula": "Ti12GaAl3", "space_group": "Pmmm", "property": "electric field gradients and quadrupole couplings", "method": {"name": "r²SCAN", "program": "dft", "known_error": "In our tests on 74 crystals, none a known magnet or with a U, 83 quadrupole couplings lay typically 10% from the measured ones, but small ones can be far off, and in four salts with nearly degenerate d orbitals Fe's Mössbauer splittings were mostly 1.6 to 3 times too large."}, "notes": ["The gradients are for atoms at rest. Vzz is the tensor's principal value of largest size. A coupling is the size of eQVzz/h, for the isotope's tabulated quadrupole moment Q (Stone, IAEA, INDC(NDS)-0833, 2021). A site's number counts its element's sites in the structure's order.", "The gradients are those of the magnetic state, whose order, uneven filling of the orbitals or slight distortion can give a site a gradient or an asymmetry that the structure's symmetry forbids. Where it makes a site's atoms differ, the largest is given. An NQR line leaves out the hyperfine field of that order, which would split it.", "The remaining notes are on the crystal's structure and ground state.", "r²SCAN can give a metal moments that are too large, or that the real one lacks, and can choose the wrong order."], "caution": "Some of these results are doubtful; see the notes after them.", "structure": {"cell": {"a": 5.124, "b": 5.109, "c": 10.186}, "sites": [["Ti", "2m", 0, 0.2515, 0], ["Ti", "2n", 0, 0.2498, 0.5], ["Ti", "2s", 0.5, 0, 0.1243], ["Ti", "2s", 0.5, 0, 0.3762], ["Ti", "4x", 0.2517, 0.5, 0.2476], ["Ga", "1f", 0.5, 0.5, 0], ["Al", "1h", 0.5, 0.5, 0.5], ["Al", "2q", 0, 0, 0.2493]], "relaxed_in": "r²SCAN", "starting_structure": "a calculated one from the Alexandria database"}, "values": {"sites": {"Ti1": {"Vzz_1e21_V_per_m2": 2.76, "asymmetry": 0.49, "isotope": "49Ti", "quadrupole_coupling_size_MHz": 16.5, "highest_NQR_line_MHz": 3.44}, "Ti2": {"Vzz_1e21_V_per_m2": 4.31, "asymmetry": 0.05, "isotope": "49Ti", "quadrupole_coupling_size_MHz": 25.8, "highest_NQR_line_MHz": 5.52}, "Ti3": {"Vzz_1e21_V_per_m2": 3.5, "asymmetry": 0.21, "isotope": "49Ti", "quadrupole_coupling_size_MHz": 20.9, "highest_NQR_line_MHz": 4.45}, "Ti4": {"Vzz_1e21_V_per_m2": 4.71, "asymmetry": 0.06, "isotope": "49Ti", "quadrupole_coupling_size_MHz": 28.2, "highest_NQR_line_MHz": 6.03}, "Ti5": {"Vzz_1e21_V_per_m2": 4.09, "asymmetry": 0.13, "isotope": "49Ti", "quadrupole_coupling_size_MHz": 24.4, "highest_NQR_line_MHz": 5.23}, "Ga": {"Vzz_1e21_V_per_m2": -0.74, "asymmetry": 0.09, "isotope": "69Ga", "quadrupole_coupling_size_MHz": 3.07, "highest_NQR_line_MHz": 1.54}, "Al1": {"Vzz_1e21_V_per_m2": -0.2, "asymmetry": 0.59, "Vzz_axis": "along b", "isotope": "27Al", "quadrupole_coupling_size_MHz": 0.725, "highest_NQR_line_MHz": 0.205}, "Al2": {"Vzz_1e21_V_per_m2": 0.14, "asymmetry": 0.93, "Vzz_axis": "along a", "isotope": "27Al", "quadrupole_coupling_size_MHz": 0.487, "highest_NQR_line_MHz": 0.13}}}, "ground_state": {"method": "r²SCAN", "program": "dft", "energy_above_hull_meV_per_atom": 51, "magnetic_order": "antiferromagnetic"}, "notes_on_the_results": {"notes": ["By Löwdin's projections, Al1's p orbital along the axis of Vzz holds 0.97 electrons, and the two across it 0.97 each on average; Al2's p orbital along the axis of Vzz holds 0.96 electrons, and the two across it 0.97 each on average. These counts move charge from anions to cations, so they compare only between sites with like neighbours, and to about 0.03 electron. In our tests an imbalance of under 0.2 electron followed the gradient poorly.", "At Ti1, Ti2, Ti3, Ti4, Ti5 and Ga, a coarser mesh of k-points may change the gradient by up to a quarter, or by 0.04 × 10²¹ V/m² where it is small.", "Where the asymmetry is near 1, Vzz's sign and axis say little."]}, "run_times": {"this_property": ["r²SCAN single point with electric field gradients, 2 runs (32 atoms, spin-polarised): 1.7 min (112 k-points) and 2.5 min (192 k-points) on 16 vCPUs (AMD EPYC).", "r²SCAN single point (32 atoms, 192 k-points, spin-polarised): 3.2 min on 16 vCPUs (AMD EPYC).", "Together these used 2.0 vCPU-hours."]}}